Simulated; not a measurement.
{"series": "Ir adatoms at steps of Al", "what_changes": "the step", "about": "These values are gathered from the members' own records, and the series may have further members that aren't given here. A pair of members is compared in the methods that have both. The methods disagree on it if two put it in opposite orders, each by more than any stated margin, and it's otherwise too close to tell if one is within that margin. Signs are counted likewise. A percentage is null where the mean size is within the margin. Agreement between methods doesn't show that they're right.", "quantities": [{"quantity": "energy at the step's foot, from the terrace, in eV", "methods_and_checks": ["Plane-wave PAW in the DFT code. Sites and paths were searched on a learned potential that was corrected to each member's first method, and were converged in every semilocal one, while any hybrid's values are single points. The steps lie only four to six rows apart, and wider terraces weren't tried. That, the slab's thinness and its k-mesh can each move a small value by a large part of itself. It is negative where the step's foot binds the adatom more strongly than the terrace does. It wasn't checked against measurements."], "members": [{"member": "a B step (with a triangular microfacet) of Al(111)", "note": "Its own record lists a doubt, and the adatom is only metastable on the surface.", "r²SCAN+rVV10": -1.543, "PBEsol": -1.565, "RPBE": -1.298}, {"member": "an A step (with a square microfacet) of Al(111)", "note": "Its own record lists a doubt, and the adatom is only metastable on the surface.", "r²SCAN+rVV10": -1.615, "PBEsol": -1.603, "RPBE": -1.354}], "agreement": {"margin": 0.02, "all methods": {"on_each_member's_sign": {"agree": 2, "disagree": 0}, "on_each_pair's_order": {"agree": 1, "disagree": 0}}, "PBEsol against r²SCAN+rVV10": {"on_each_member's_sign": {"agree": 2, "disagree": 0}, "on_each_pair's_order": {"agree": 1, "disagree": 0}, "mean_difference": -0.005, "mean_absolute_difference_as_percent_of_the_mean_size": 1.1, "mean_absolute_difference_in_changes_between_members_as_percent_of_their_mean_size": 47.2}, "RPBE against r²SCAN+rVV10": {"on_each_member's_sign": {"agree": 2, "disagree": 0}, "on_each_pair's_order": {"agree": 1, "disagree": 0}, "mean_difference": 0.253, "mean_absolute_difference_as_percent_of_the_mean_size": 16.0, "mean_absolute_difference_in_changes_between_members_as_percent_of_their_mean_size": 22.2}}}, {"quantity": "adsorption energy at the step's foot, in eV", "methods_and_checks": ["Plane-wave PAW in the DFT code. Sites and paths were searched on a learned potential that was corrected to each member's first method, and were converged in every semilocal one, while any hybrid's values are single points. The steps lie only four to six rows apart, and wider terraces weren't tried. That, the slab's thinness and its k-mesh can each move a small value by a large part of itself. An adsorption energy is from the clean slab and the free atom, and is negative where the atom binds. Against 26 measured adsorption energies of metal atoms, nearly all on metals, r²SCAN+rVV10's median error is 26% (0.53 eV; always guessing the measured median gives 15%), and it binds too strongly in 21. That misses our mark of 10%."], "members": [{"member": "a B step (with a triangular microfacet) of Al(111)", "note": "Its own record lists a doubt, and the adatom is only metastable on the surface.", "r²SCAN+rVV10": -8.312, "PBEsol": -9.145, "RPBE": -7.549}, {"member": "a close-packed step of Al(100)", "note": "Its own record lists a doubt, and the adatom is only metastable on the surface.", "r²SCAN+rVV10": -8.276, "PBEsol": -9.152, "RPBE": -7.557}, {"member": "an A step (with a square microfacet) of Al(111)", "note": "Its own record lists a doubt, and the adatom is only metastable on the surface.", "r²SCAN+rVV10": -8.378, "PBEsol": -9.177, "RPBE": -7.585}], "agreement": {"margin": 0.02, "all methods": {"on_each_member's_sign": {"agree": 3, "disagree": 0}, "on_each_pair's_order": {"agree": 2, "disagree": 0, "too_close_to_tell": 1}}, "PBEsol against r²SCAN+rVV10": {"on_each_member's_sign": {"agree": 3, "disagree": 0}, "on_each_pair's_order": {"agree": 2, "disagree": 0, "too_close_to_tell": 1}, "mean_difference": -0.836, "mean_absolute_difference_as_percent_of_the_mean_size": 10.0, "mean_absolute_difference_in_changes_between_members_as_percent_of_their_mean_size": 75.5}, "RPBE against r²SCAN+rVV10": {"on_each_member's_sign": {"agree": 3, "disagree": 0}, "on_each_pair's_order": {"agree": 2, "disagree": 0, "too_close_to_tell": 1}, "mean_difference": 0.758, "mean_absolute_difference_as_percent_of_the_mean_size": 9.1, "mean_absolute_difference_in_changes_between_members_as_percent_of_their_mean_size": 72.5}}}]}